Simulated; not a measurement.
{"step": "SiH2F* → SiHF* + H*", "face": "Ti₅Si₃(0001)", "about": "Part of a network of reactions for the thermal atomic layer deposition of Ti5Si3 on itself. The slab was cut from the crystal at rev-vdW-DF2's lattice (a = 7.444, c = 5.105 Å), and is 7.7 Å thick, with its lowest 53% of atoms held and Si and Ti outermost. In rev-vdW-DF2 it had the lowest surface energy of 13 endings of 3 low-index faces that aren't polar, each in its smallest cell, at chemical potentials midway between those of the film's equilibria with its two neighbouring solids. It's a magnet in rev-vdW-DF2, with up to 0.3 μB on an atom, and the learned potentials that proposed its structures take no spin. In rev-vdW-DF2's tests of this slab with Cl, CO and an adatom, a finer k-mesh than the energies' moved an energy of adsorption by up to 0.005 eV (0.2%), and more held layers by 0.08 eV (3.8%), where the percentages are of those energies' mean size. The moments lie in the slab's held underside, and the calculated crystal has none. They vary by a few μB a cell with the method and the k-mesh, at little cost in energy. r²SCAN+rVV10 would make the clean slab a stronger magnet, and 10 meV an atom lower than without spin, but that state isn't used.", "method": "Plane-wave PAW DFT in our DFT code. rev-vdW-DF2 made the structures and vibrations, from starts that learned potentials proposed, and r²SCAN+rVV10, optB88-vdW and RPBE are single points on those structures. optB88-vdW is close kin to rev-vdW-DF2, so their agreement shows little, and RPBE has no dispersion, so it binds large fragments too weakly. A star marks what is adsorbed. Each fragment is alone in its cell on a clean face, where a film that grows is crowded and rough. Energies are electronic, with no zero-point energy unless they say so. The slab is Ti54Si36, with its lowest 48 atoms held, in a cell of 1.44 nm² by 25 Å, with a dipole correction. Its k-mesh is 2×2 shifted for structures and 3×3 shifted for energies, which are extrapolated from a Gaussian smearing of 0.2 eV. Each energy had a search for lower electronic states. rev-vdW-DF2's also tested for a magnet, and the other methods have spin only where it found one. Wavenumbers are with the slab held still, so by the reduced mass the stretch of a bond to one of its atoms is too low, by up to about half where that atom is much the lighter. Reactants and products are each at their lowest found, and apart, from runs that aren't among those timed here. Atoms count as bonded within 1.22 times the sum of their covalent radii plus 0.1 Å, and hollows of different stacking aren't told apart.", "search": "The learned potential PET-MAD began 18 scans and 40 guesses with the bonds half made, and refined the lowest, which it also tried at 24 other places. Another learned potential climbed from 32 copies of the lowest tops. DFT tried 2 of the lowest paths, and a lower one may exist. Moves between sites and conformers are taken to be faster than the step. One calculator jumped between all these structures, which is the likely cause of any warning on its trajectory's energy.", "known_errors": ["Against 15 barriers of small molecules on Ru, Rh, Ir and NiAl, derived from measurements (three are those of functionals that match molecular beams, one of them RPBE), the mean absolute error was 0.41 eV (46% of the mean size) in rev-vdW-DF2, 0.50 (55%) in r²SCAN+rVV10, 0.35 (39%) in optB88-vdW and 0.16 (18%) in RPBE. On average rev-vdW-DF2 put the 7 from the gas 0.56 eV (77%) too low, the 5 splittings on the surface 0.29 eV (31%) too low and the 3 recombinations 0.28 eV (22%) too high. In rev-vdW-DF2, 29 differences between them of over 0.2 eV (0.87 on average) were 58% off, and 86% had the right sign. So rev-vdW-DF2 missed our pass mark (0.2 eV and 25%, with differences under 50% off and 85% right in sign). RPBE met it. Trends between faces are barely tested. No measured case had a halogen, a precursor or a large ligand, or was on Mo or a silicide.", "A random 162 steps were searched again on PET-MAD alone, about three times as hard and from another seed. In rev-vdW-DF2 its top was over 0.1 eV lower (about 14% of a typical barrier) in 24, and that much higher in 11. Only 10 of the lower ones were converged saddles that lead to the products, and those were at most 0.5 eV lower.", "As a test of the program alone, VASP made r²SCAN+rVV10 single points on the same structures for 1099 steps of smaller fragments without spin. Its barriers differed from our DFT code's by a mean 0.004 eV (0.6% of their mean size), and by at most 0.03."], "outcome": "The top is a saddle that was converged on DFT's forces, with a negative curvature along its mode. DFT relaxations from its two sides gave the structures before and after it. Those could stop at 0.05 eV/Å, so either may be a shelf and no true minimum.", "top_above_the_reactants_eV": {"rev-vdW-DF2": 0.51, "r²SCAN+rVV10": 0.63, "optB88-vdW": 0.5, "RPBE": 0.75, "range": "0.25 eV, 42% of their mean size (0.13 eV without RPBE)"}, "reaction_energy_eV": {"rev-vdW-DF2": -0.67, "r²SCAN+rVV10": -0.68, "optB88-vdW": -0.68, "RPBE": -0.5, "range": "0.18 eV, 28% of their mean size (0.01 eV without RPBE)", "signs": "agree"}, "rates": {"about": "By transition-state theory, at kT/h over the highest in free energy of the top and the two sides, with no tunnelling, diffusion or count of equivalent paths. Where two fragments meet, a constant is per site, and is to be multiplied by both coverages. The adsorbate's atoms vibrate harmonically on a rigid slab, with imaginary modes and those under 50 cm⁻¹ raised to that, which understates the entropy of what is loosely bound.", "°C": [200, 300, 400], "forward": {"rev-vdW-DF2_zero_point_change_to_the_top_eV": -0.07, "rev-vdW-DF2_prefactor_over_the_top_at_300_°C_per_s": "5.3e+12", "log10_rate_constant_per_s": {"rev-vdW-DF2": [7.9, 8.8, 9.4], "r²SCAN+rVV10": [6.6, 7.8, 8.5], "optB88-vdW": [8.1, 8.9, 9.5], "RPBE": [5.4, 6.7, 7.7], "range": [2.7, 2.2, 1.8], "range_without_RPBE": [1.5, 1.1, 1.0]}}, "backward": {"rev-vdW-DF2_zero_point_change_to_the_top_eV": -0.03, "rev-vdW-DF2_prefactor_over_the_top_at_300_°C_per_s": "1.2e+13", "log10_rate_constant_per_s": {"rev-vdW-DF2": [0.7, 2.9, 4.5], "r²SCAN+rVV10": [-0.7, 1.7, 3.5], "optB88-vdW": [0.8, 3.0, 4.5], "RPBE": [0.0, 2.3, 4.0], "range": [1.5, 1.3, 1.0], "range_without_RPBE": [1.5, 1.3, 1.0]}}}, "in_rev-vdW-DF2": {"apart": {"SiH2F*": "Si to 3 Ti; H to 1 Ti (×2)", "SiHF*": "F to 1 Ti; Si to 3 Ti; H to 1 Ti", "H*": "H to 3 Ti"}, "along_the_path": {"before": {"eV_against_the_top_on_the_structures_mesh": -0.05, "parting_Si2–H4_Å": 1.72, "bonded": "F to 1 Ti; Si to 3 Ti; H to 1 Ti; H to 3 Ti"}, "top": {"eV_against_the_top_on_the_structures_mesh": 0.0, "parting_Si2–H4_Å": 2.07, "bonded": "F to 1 Ti; Si to 3 Ti; H to 1 Ti; H to 3 Ti"}, "after": {"eV_against_the_top_on_the_structures_mesh": -0.49, "parting_Si2–H4_Å": 3.13, "bonded": "F to 1 Ti; Si to 3 Ti; H to 1 Ti"}}, "at_the_top": {"bonds_to_the_slab_Å": {"F1–Ti(s)": [2.14], "Si2–Ti(s)": [2.47, 2.73, 2.82], "H3–Ti(s)": [2.0], "H4–Ti(s)": [1.9, 1.91, 1.92]}, "own_bonds_Å": {"F1–Si2": 1.76, "Si2–H3": 1.58}, "bader_charge_e": -1.19, "bader_charges_e": {"F1": -0.86, "Si2": 1.01, "H3": -0.67, "H4": -0.67}, "work_function_eV": {"clean": 4.54, "with_it": 4.61}, "d_band_centre_of_the_bonded_atoms_when_clean_eV": 0.95, "moment_of_the_cell_μB": {"clean": 2.07, "with_it": 2.13}, "largest_move_of_a_slab_atom_Å": 0.16, "wavenumbers_cm-1": "604i 147 162 222 234 261 530 648 947 1243 1327 1676", "structure_Å": "F1 0.00 0.00 2.04; Si2 -0.27 1.71 1.73; H3 1.26 2.07 1.81; H4 -0.06 1.42 -0.30; Ti(s) -0.05 -0.46 -0.05; Ti(s) -1.72 2.38 -0.16; Ti(s) 1.59 2.37 -0.14"}}, "doubts": ["Some of these results are doubtful; see the notes after them."], "notes_on_the_results": {"doubts": ["SiH2F* has no spin in r²SCAN+rVV10, which would make the slab a stronger magnet. Its energy includes rev-vdW-DF2's change with spin less the clean slab's, of -0.01 eV.", "SiH2F* had the program's warning on its electronic state: unconfirmed state.", "SiHF* has no spin in r²SCAN+rVV10, which would make the slab a stronger magnet. Its energy includes rev-vdW-DF2's change with spin less the clean slab's, of -0.01 eV.", "SiHF* had the program's warning on its electronic state: unconfirmed state.", "H* has no spin in r²SCAN+rVV10, which would make the slab a stronger magnet. Its energy includes rev-vdW-DF2's change with spin less the clean slab's, of -0.03 eV.", "H* had the program's warning on its electronic state: changed order, unconfirmed state.", "The top has no spin in r²SCAN+rVV10, which would make the slab a stronger magnet. Its energy includes rev-vdW-DF2's change with spin less the clean slab's, of -0.01 eV.", "The top had the program's warning on its electronic state: unconfirmed state."]}, "run_times": ["a search for a fragment's poses with the learned potential PET-MAD (94 atoms): 184 s on 16 vCPUs (AMD EPYC).", "a search for a step's saddles with the learned potential PET-MAD (94 atoms): 2,347 s on 16 vCPUs (Intel Xeon).", "rev-vdW-DF2 search for a saddle and its ends in our DFT code, with the learned potential PET-MAD choosing the steps (94 atoms): 2,662 s on 16 vCPUs (Intel Xeon).", "rev-vdW-DF2 relaxation of a slab in our DFT code (90 atoms): 360 s on 16 vCPUs (AMD EPYC).", "rev-vdW-DF2 single point on a slab in our DFT code, with a search for lower electronic states, 5 runs (90 to 94 atoms): 38 to 9,352 s each on 16 vCPUs (AMD EPYC, Intel Xeon).", "r²SCAN+rVV10 single point on a slab in our DFT code, with a search for lower electronic states, 2 runs (90 to 94 atoms): 334 to 377 s each on 16 vCPUs (Intel Xeon).", "optB88-vdW single point on a slab in our DFT code, with a search for lower electronic states, 2 runs (90 to 94 atoms): 889 to 1,354 s each on 16 vCPUs (AMD EPYC).", "RPBE single point on a slab in our DFT code, with a search for lower electronic states, 2 runs (90 to 94 atoms): 1,175 to 8,128 s each on 16 vCPUs (AMD EPYC, Intel Xeon).", "searches for saddles and their ends with a learned potential, and not DFT (94 atoms): 17 s on one shared H100.", "rev-vdW-DF2 force constants of an adsorbate by finite differences in our DFT code (94 atoms): 842 s on 16 vCPUs (AMD EPYC)."]}